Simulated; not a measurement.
{"material": "amorphous HfZnO₃ on Si", "family": "amorphous insulators on silicon, germanium and other cubic channels", "design": {"channel": "Si", "host": "Hf", "guest": "Zn", "share": 0.5, "nitrogen": 0}, "what": "one periodic stack of amorphous HfZnO₃ and Si(001), with two interfaces", "formula": "Hf25Zn25O91Si88", "method": "A stack is periodic, with two abrupt interfaces on Si(001), and has no native oxide, interlayer, hydrogen or fixed charge. The insulator has just enough extra anions to take the electrons of the faces' cut bonds. The insulator was melted and quenched between the faces by the learned potential PET-MAD, with every mass set to 25 u, under restraints that keep the channel whole, its back bonds free of anions, the anions apart and the film unpolarised. Then r²SCAN relaxed it for up to about eight steps at one k-point, with the channel's inner planes held, and lined up the two sides by the potentials at their atoms. The insulator's edges are medians over 6 cells of the glass alone, which PET-MAD quenched and r²SCAN relaxed. They are from PBE0 with 1/ε∞ of exact exchange, in one snapshot of PET-MAD's zero-point and 300 K vibrations. The channel's edges are HSE06's at r²SCAN's lattice, with the valence edge raised as spin–orbit coupling raises r²SCAN's. The code is our DFT code, but for the channel's lattice and spin–orbit shift and the glass's ε∞, which are VASP's.", "check_against_measurements": {"summary": "This method failed its check, against internal photoemission from one group on 12 channels and photoemission from seven groups on silicon. Between channels, a change in the insulator's conduction edge over the channel's valence edge was 0.68 eV off (root mean square), where 0.5 was allowed and predicting no change gives 0.70. A change of insulator was 0.69 eV off for electrons, against 0.64, and 0.87 for holes, against 0.92. Without silica, both were about twice as far off as predicting no change. Against internal photoemission, the conduction edges of insulators other than silica lay 0.5 eV too low on silicon, on average, and 0.5 eV too high on germanium. Barriers for holes were 0.7 eV too high on average, and Al₂O₃'s and HfO₂'s on silicon 0.9 to 2.3 eV too high. Nine of the alloy channels weren't compared, SiGe among them. The channel's gap, which the barrier for electrons subtracts, is unchecked, as are the density, the permittivity and the bonds.", "properties": {}}, "caveats": ["The potential feels no long-range field, and it sets where the ions near the interface end up, and so the interface's dipole. Melting eight pairs again in r²SCAN moved their mean barriers by up to 0.7 eV, and the standard errors leave that out.", "A stack has a gap if r²SCAN gives it over 0.3 eV at its one k-point. The others are averaged in, and the mean is unsound if they are the majority.", "By our own rule, a cell is partly crystallised if its cations' strongest Bragg peak is over half a perfect crystal's. Glassy ones have 0.15 to 0.4 of it, and some lie between.", "The hybrid's gaps of these glasses can miss those of real films by about 2 eV either way. Silica's is 9.9 eV against a measured 8.9 (Afanas'ev and Stesmans, 2000)."], "against_photoemission": "This very pair wasn't compared. In the check's Al₂Hf₂O₇ on Si, the insulator's conduction edge over the channel's valence edge is 0.76 eV below one group's measured value, and the barrier for holes is 1.77 eV above one group's measured value. In the check's HfO₂ on Si, the insulator's conduction edge over the channel's valence edge is 0.65 eV below the median of 3 series of measurements (whose values span 0.1 eV), and the barrier for holes is 1.12 eV above the median of 6 series of measurements (whose values span 0.6 eV). In the check's Hf₀.₇Si₀.₃O₂ on Si, the insulator's conduction edge over the channel's valence edge is 0.37 eV below the median of 2 series of measurements (whose values span 0.5 eV), and the barrier for holes is 1.20 eV above the median of 2 series of measurements (whose values span 0.6 eV). In the check's Hf₀.₉Si₀.₁O₂ on Si, the insulator's conduction edge over the channel's valence edge is 0.25 eV below one group's measured value, and the barrier for holes is 0.63 eV above one group's measured value. This design may miss by another amount.", "this_stack": {"electron_barrier_ev": 0.397, "hole_barrier_ev": 3.496, "r2scan_gap_at_one_k_point_ev": 0.84}, "mean_of_all_stacks": {"electron_barrier_ev": 0.668, "hole_barrier_ev": 3.225, "percent_with_a_gap": 100.0}, "partly_crystallised": false, "strongest_bragg_peak_of_the_cations": 0.197, "mean_atom_of_the_channel_faces": {"bonds_to_insulator_anions": 2.125, "bonds_to_insulator_cations": 0.0, "bonds_along_the_face": 0.0, "share_with_under_four_bonds": 0.0}, "largest_force_left_ev_angstrom": 0.051, "quench_ps": 14.4, "structure_from_learned_potential": {"lattice_angstrom": [[10.88, 0.0, 0.0], [0.0, 10.88, 0.0], [0.0, 0.0, 31.523]], "sites_fractional": [["Si", 0.0279, 0.0111, 0.4309], ["Si", 0.2305, 0.225, 0.4343], ["Si", 0.9874, 0.4748, 0.4418], ["Si", 0.2683, 0.7644, 0.4259], ["Si", 0.4755, 0.9673, 0.4312], ["Si", 0.7727, 0.272, 0.4342], ["Si", 0.527, 0.5149, 0.4295], ["Si", 0.7213, 0.7305, 0.4355], ["Si", 0.1274, 0.3767, 0.3932], ["Si", 0.377, 0.1235, 0.3908], ["Si", 0.1328, 0.8796, 0.3845], ["Si", 0.3841, 0.6236, 0.3869], ["Si", 0.6367, 0.3761, 0.3874], ["Si", 0.8761, 0.122, 0.3918], ["Si", 0.6219, 0.8676, 0.3883], ["Si", 0.881, 0.6261, 0.3964], ["Si", 0.0007, 0.2506, 0.3475], ["Si", 0.2554, 0.0057, 0.3436], ["Si", 0.9996, 0.7485, 0.3473], ["Si", 0.2498, 0.4993, 0.347], ["Si", 0.5031, 0.2507, 0.3469], ["Si", 0.7495, 0.0005, 0.3472], ["Si", 0.501, 0.7491, 0.3432], ["Si", 0.7583, 0.5064, 0.3463], ["Si", 0.125, 0.125, 0.302], ["Si", 0.375, 0.375, 0.302], ["Si", 0.125, 0.625, 0.302], ["Si", 0.375, 0.875, 0.302], ["Si", 0.625, 0.125, 0.302], ["Si", 0.875, 0.375, 0.302], ["Si", 0.625, 0.625, 0.302], ["Si", 0.875, 0.875, 0.302], ["Si", 0.0, 0.0, 0.2589], ["Si", 0.25, 0.25, 0.2589], ["Si", 0.0, 0.5, 0.2589], ["Si", 0.25, 0.75, 0.2589], ["Si", 0.5, 0.0, 0.2589], ["Si", 0.75, 0.25, 0.2589], ["Si", 0.5, 0.5, 0.2589], ["Si", 0.75, 0.75, 0.2589], ["Si", 0.125, 0.375, 0.2157], ["Si", 0.375, 0.125, 0.2157], ["Si", 0.125, 0.875, 0.2157], ["Si", 0.375, 0.625, 0.2157], ["Si", 0.625, 0.375, 0.2157], ["Si", 0.875, 0.125, 0.2157], ["Si", 0.625, 0.875, 0.2157], ["Si", 0.875, 0.625, 0.2157], ["Si", 0.0, 0.25, 0.1726], ["Si", 0.25, 0.0, 0.1726], ["Si", 0.0, 0.75, 0.1726], ["Si", 0.25, 0.5, 0.1726], ["Si", 0.5, 0.25, 0.1726], ["Si", 0.75, 0.0, 0.1726], ["Si", 0.5, 0.75, 0.1726], ["Si", 0.75, 0.5, 0.1726], ["Si", 0.125, 0.125, 0.1294], ["Si", 0.375, 0.375, 0.1294], ["Si", 0.125, 0.625, 0.1294], ["Si", 0.375, 0.875, 0.1294], ["Si", 0.625, 0.125, 0.1294], ["Si", 0.875, 0.375, 0.1294], ["Si", 0.625, 0.625, 0.1294], ["Si", 0.875, 0.875, 0.1294], ["Si", 0.9987, 0.9994, 0.0854], ["Si", 0.246, 0.2543, 0.086], ["Si", 0.9961, 0.5057, 0.0853], ["Si", 0.247, 0.7553, 0.0837], ["Si", 0.4995, 0.9995, 0.0834], ["Si", 0.7518, 0.2456, 0.0863], ["Si", 0.4953, 0.5057, 0.0889], ["Si", 0.7478, 0.7513, 0.0846], ["Si", 0.121, 0.382, 0.0425], ["Si", 0.3718, 0.13, 0.0425], ["Si", 0.1199, 0.8785, 0.0385], ["Si", 0.3814, 0.6315, 0.0426], ["Si", 0.6198, 0.3778, 0.0497], ["Si", 0.8812, 0.1279, 0.0412], ["Si", 0.6242, 0.8745, 0.0374], ["Si", 0.8768, 0.632, 0.0408], ["Si", 0.0188, 0.251, 0.9911], ["Si", 0.2239, 0.0365, 0.9985], ["Si", 0.9897, 0.7685, 0.9875], ["Si", 0.2739, 0.4883, 0.0022], ["Si", 0.4786, 0.2823, 0.0044], ["Si", 0.7746, 0.9786, 0.9962], ["Si", 0.5312, 0.7157, 0.9948], ["Si", 0.7309, 0.5043, 0.0043], ["O", 0.0179, 0.0542, 0.8971], ["Hf", 0.2777, 0.2187, 0.5435], ["O", 0.9674, 0.2993, 0.7454], ["Zn", 0.8158, 0.2214, 0.7569], ["O", 0.3877, 0.9895, 0.6983], ["O", 0.5369, 0.0114, 0.4762], ["Hf", 0.8617, 0.9283, 0.7145], ["Zn", 0.1006, 0.6748, 0.5065], ["O", 0.7727, 0.4894, 0.7329], ["O", 0.3864, 0.2089, 0.7432], ["O", 0.0379, 0.5354, 0.7898], ["O", 0.2638, 0.7465, 0.5424], ["O", 0.714, 0.3505, 0.6463], ["O", 0.6229, 0.6207, 0.4477], ["O", 0.6606, 0.2422, 0.7161], ["O", 0.6328, 0.6078, 0.986], ["Hf", 0.1646, 0.8901, 0.5697], ["O", 0.77, 0.7652, 0.8929], ["Hf", 0.6327, 0.4297, 0.6995], ["Hf", 0.8629, 0.9392, 0.6059], ["O", 0.1069, 0.589, 0.6077], ["Hf", 0.3617, 0.6325, 0.9066], ["Zn", 0.4827, 0.441, 0.5249], ["O", 0.5093, 0.9094, 0.5565], ["Zn", 0.5506, 0.2389, 0.7656], ["O", 0.2195, 0.3152, 0.7922], ["O", 0.021, 0.5911, 0.6979], ["O", 0.7575, 0.4044, 0.9666], ["O", 0.5681, 0.4425, 0.5771], ["O", 0.2772, 0.5164, 0.714], ["O", 0.8343, 0.757, 0.6178], ["O", 0.8197, 0.9846, 0.8524], ["O", 0.694, 0.6851, 0.8056], ["O", 0.0275, 0.8518, 0.8602], ["O", 0.5797, 0.9032, 0.8441], ["Hf", 0.383, 0.1645, 0.6762], ["O", 0.2917, 0.753, 0.7017], ["Hf", 0.0629, 0.189, 0.6231], ["Zn", 0.7111, 0.3215, 0.8441], ["Zn", 0.5951, 0.7897, 0.894], ["O", 0.0467, 0.8464, 0.9414], ["Zn", 0.6478, 0.0689, 0.8474], ["O", 0.2466, 0.8759, 0.6239], ["Hf", 0.1748, 0.9316, 0.9032], ["O", 0.2556, 0.026, 0.5411], ["Zn", 0.4989, 0.9145, 0.7416], ["O", 0.8777, 0.4893, 0.5685], ["O", 0.4044, 0.454, 0.8941], ["Zn", 0.5074, 0.0549, 0.5877], ["Hf", 0.0743, 0.5233, 0.921], ["O", 0.5455, 0.2417, 0.9598], ["O", 0.4609, 0.7372, 0.7742], ["O", 0.3682, 0.8654, 0.4522], ["O", 0.371, 0.2407, 0.8494], ["O", 0.4802, 0.6787, 0.8577], ["Zn", 0.893, 0.864, 0.51], ["O", 0.8803, 0.157, 0.6212], ["O", 0.0122, 0.7782, 0.5481], ["Hf", 0.5453, 0.5753, 0.8036], ["Hf", 0.7546, 0.8571, 0.8049], ["O", 0.7475, 0.7998, 0.481], ["Hf", 0.8822, 0.9054, 0.9088], ["O", 0.2007, 0.5902, 0.8745], ["O", 0.3348, 0.5389, 0.6307], ["O", 0.3045, 0.8106, 0.8851], ["Hf", 0.0157, 0.0247, 0.823], ["O", 0.9865, 0.2031, 0.8314], ["O", 0.0524, 0.3584, 0.9507], ["Zn", 0.4074, 0.6334, 0.6792], ["Zn", 0.4704, 0.2845, 0.9013], ["O", 0.6736, 0.9248, 0.7533], ["Hf", 0.7336, 0.2387, 0.9394], ["Hf", 0.3867, 0.8305, 0.8242], ["Zn", 0.7274, 0.7017, 0.6627], ["O", 0.4022, 0.9882, 0.7907], ["O", 0.3572, 0.5208, 0.8037], ["O", 0.1322, 0.0731, 0.7716], ["Hf", 0.2151, 0.9098, 0.683], ["O", 0.2758, 0.2542, 0.4827], ["O", 0.0972, 0.2594, 0.5641], ["Zn", 0.3442, 0.3939, 0.75], ["O", 0.2077, 0.0261, 0.8473], ["Hf", 0.2806, 0.4069, 0.8462], ["Zn", 0.6423, 0.9062, 0.517], ["Zn", 0.3779, 0.8827, 0.5173], ["Zn", 0.0427, 0.3547, 0.7952], ["Hf", 0.2881, 0.1335, 0.8], ["O", 0.2721, 0.988, 0.9524], ["O", 0.7064, 0.2289, 0.477], ["O", 0.0318, 0.9056, 0.6933], ["O", 0.8655, 0.1157, 0.7063], ["Zn", 0.0061, 0.4011, 0.5419], ["O", 0.9163, 0.7357, 0.7949], ["O", 0.0059, 0.6343, 0.9644], ["O", 0.546, 0.1245, 0.6415], ["O", 0.033, 0.5065, 0.4914], ["O", 0.1892, 0.6841, 0.4574], ["O", 0.0013, 0.9409, 0.4742], ["Zn", 0.2597, 0.5955, 0.5754], ["O", 0.3183, 0.4145, 0.556], ["O", 0.1185, 0.3708, 0.8751], ["Hf", 0.4236, 0.3869, 0.612], ["O", 0.4575, 0.3452, 0.6734], ["O", 0.6241, 0.2038, 0.886], ["Zn", 0.9446, 0.6424, 0.5904], ["O", 0.7557, 0.9668, 0.657], ["O", 0.3738, 0.3814, 0.9884], ["O", 0.1235, 0.1227, 0.4418], ["O", 0.467, 0.1982, 0.5479], ["O", 0.0396, 0.9983, 0.5995], ["O", 0.2449, 0.5592, 0.9556], ["O", 0.9114, 0.1972, 0.9559], ["O", 0.3167, 0.2248, 0.6151], ["O", 0.9578, 0.5866, 0.8756], ["Zn", 0.0573, 0.163, 0.7232], ["O", 0.128, 0.1473, 0.9848], ["Zn", 0.2808, 0.6566, 0.756], ["Hf", 0.906, 0.6044, 0.745], ["O", 0.484, 0.7391, 0.9447], ["O", 0.8817, 0.3686, 0.4494], ["Hf", 0.0631, 0.6804, 0.8299], ["O", 0.859, 0.8577, 0.9779], ["O", 0.5842, 0.5996, 0.6733], ["O", 0.6875, 0.1968, 0.8011], ["O", 0.7857, 0.9558, 0.5511], ["O", 0.8335, 0.3088, 0.8895], ["O", 0.5351, 0.4343, 0.7573], ["Hf", 0.9992, 0.2406, 0.8956], ["Hf", 0.1456, 0.5111, 0.6647], ["O", 0.4693, 0.4399, 0.4685], ["O", 0.0836, 0.3451, 0.6538], ["O", 0.9015, 0.9649, 0.7762], ["Hf", 0.7315, 0.1638, 0.6622], ["O", 0.7474, 0.0293, 0.9462], ["O", 0.2196, 0.7574, 0.8029], ["Zn", 0.785, 0.6043, 0.8609], ["Zn", 0.561, 0.1772, 0.4985], ["Zn", 0.7383, 0.4282, 0.5929], ["O", 0.8168, 0.745, 0.7134], ["O", 0.1805, 0.1155, 0.6753], ["O", 0.6592, 0.4846, 0.8451]]}, "structure_after_r2scan": {"lattice_angstrom": [[10.88, 0.0, 0.0], [0.0, 10.88, 0.0], [0.0, 0.0, 31.523]], "sites_fractional": [["Si", 0.0285, 0.0123, 0.4312], ["Si", 0.2317, 0.2236, 0.4333], ["Si", 0.9871, 0.4758, 0.4403], ["Si", 0.2658, 0.7662, 0.4254], ["Si", 0.476, 0.9665, 0.4303], ["Si", 0.7721, 0.2747, 0.4347], ["Si", 0.5224, 0.5167, 0.4287], ["Si", 0.7187, 0.7283, 0.4337], ["Si", 0.1283, 0.3765, 0.3933], ["Si", 0.3778, 0.1229, 0.3904], ["Si", 0.131, 0.8812, 0.3846], ["Si", 0.3803, 0.6243, 0.3868], ["Si", 0.635, 0.3771, 0.3882], ["Si", 0.8738, 0.1218, 0.3932], ["Si", 0.621, 0.8669, 0.3874], ["Si", 0.8808, 0.6262, 0.3962], ["Si", 0.9997, 0.2496, 0.3478], ["Si", 0.255, 0.0051, 0.3433], ["Si", 0.9995, 0.7487, 0.347], ["Si", 0.2487, 0.499, 0.3464], ["Si", 0.5039, 0.251, 0.3466], ["Si", 0.7497, 0.0009, 0.347], ["Si", 0.499, 0.7478, 0.3428], ["Si", 0.7573, 0.5057, 0.3463], ["Si", 0.125, 0.125, 0.302], ["Si", 0.375, 0.375, 0.302], ["Si", 0.125, 0.625, 0.302], ["Si", 0.375, 0.875, 0.302], ["Si", 0.625, 0.125, 0.302], ["Si", 0.875, 0.375, 0.302], ["Si", 0.625, 0.625, 0.302], ["Si", 0.875, 0.875, 0.302], ["Si", 0.0, 0.0, 0.2589], ["Si", 0.25, 0.25, 0.2589], ["Si", 0.0, 0.5, 0.2589], ["Si", 0.25, 0.75, 0.2589], ["Si", 0.5, 0.0, 0.2589], ["Si", 0.75, 0.25, 0.2589], ["Si", 0.5, 0.5, 0.2589], ["Si", 0.75, 0.75, 0.2589], ["Si", 0.125, 0.375, 0.2157], ["Si", 0.375, 0.125, 0.2157], ["Si", 0.125, 0.875, 0.2157], ["Si", 0.375, 0.625, 0.2157], ["Si", 0.625, 0.375, 0.2157], ["Si", 0.875, 0.125, 0.2157], ["Si", 0.625, 0.875, 0.2157], ["Si", 0.875, 0.625, 0.2157], ["Si", 0.0, 0.25, 0.1726], ["Si", 0.25, 0.0, 0.1726], ["Si", 0.0, 0.75, 0.1726], ["Si", 0.25, 0.5, 0.1726], ["Si", 0.5, 0.25, 0.1726], ["Si", 0.75, 0.0, 0.1726], ["Si", 0.5, 0.75, 0.1726], ["Si", 0.75, 0.5, 0.1726], ["Si", 0.125, 0.125, 0.1294], ["Si", 0.375, 0.375, 0.1294], ["Si", 0.125, 0.625, 0.1294], ["Si", 0.375, 0.875, 0.1294], ["Si", 0.625, 0.125, 0.1294], ["Si", 0.875, 0.375, 0.1294], ["Si", 0.625, 0.625, 0.1294], ["Si", 0.875, 0.875, 0.1294], ["Si", 0.9993, 0.9977, 0.085], ["Si", 0.2465, 0.2537, 0.0859], ["Si", 0.9973, 0.5045, 0.0853], ["Si", 0.2481, 0.7546, 0.0837], ["Si", 0.4995, 0.9984, 0.0837], ["Si", 0.7518, 0.2445, 0.0864], ["Si", 0.4965, 0.504, 0.0888], ["Si", 0.7487, 0.7491, 0.0846], ["Si", 0.12, 0.3797, 0.0417], ["Si", 0.3715, 0.1275, 0.0424], ["Si", 0.1211, 0.8764, 0.0378], ["Si", 0.381, 0.629, 0.0425], ["Si", 0.6202, 0.3753, 0.0494], ["Si", 0.8791, 0.126, 0.0405], ["Si", 0.6224, 0.8716, 0.0374], ["Si", 0.8764, 0.6288, 0.0404], ["Si", 0.0149, 0.2457, 0.9924], ["Si", 0.2228, 0.0354, 0.9987], ["Si", 0.9875, 0.7627, 0.9899], ["Si", 0.2753, 0.4841, 0.0028], ["Si", 0.4784, 0.2791, 0.0049], ["Si", 0.7726, 0.9748, 0.9966], ["Si", 0.5319, 0.711, 0.9953], ["Si", 0.7307, 0.5002, 0.0043], ["O", 0.0182, 0.048, 0.8963], ["Hf", 0.2794, 0.2133, 0.5422], ["O", 0.9665, 0.2887, 0.7452], ["Zn", 0.8162, 0.2086, 0.756], ["O", 0.3903, 0.9805, 0.6986], ["O", 0.5418, 0.0103, 0.4746], ["Hf", 0.8648, 0.9214, 0.7137], ["Zn", 0.0941, 0.6781, 0.5073], ["O", 0.7745, 0.4835, 0.7297], ["O", 0.3882, 0.1999, 0.7434], ["O", 0.0346, 0.5277, 0.7898], ["O", 0.2507, 0.741, 0.5439], ["O", 0.7006, 0.3439, 0.6449], ["O", 0.619, 0.6215, 0.4471], ["O", 0.6635, 0.2307, 0.7147], ["O", 0.6351, 0.6052, 0.9851], ["Hf", 0.1572, 0.8889, 0.5709], ["O", 0.7694, 0.7609, 0.8924], ["Hf", 0.6299, 0.4185, 0.7], ["Hf", 0.8623, 0.8998, 0.6013], ["O", 0.1089, 0.5847, 0.6078], ["Hf", 0.3603, 0.6269, 0.9072], ["Zn", 0.4868, 0.4357, 0.5236], ["O", 0.4989, 0.8994, 0.5544], ["Zn", 0.5532, 0.2256, 0.7646], ["O", 0.2195, 0.308, 0.7921], ["O", 0.0236, 0.5833, 0.6981], ["O", 0.7589, 0.4015, 0.9659], ["O", 0.5701, 0.4331, 0.5753], ["O", 0.2809, 0.5083, 0.7141], ["O", 0.8236, 0.7249, 0.6168], ["O", 0.8208, 0.9789, 0.8522], ["O", 0.693, 0.6789, 0.804], ["O", 0.027, 0.8449, 0.8596], ["O", 0.5822, 0.8966, 0.8437], ["Hf", 0.3837, 0.155, 0.6756], ["O", 0.2897, 0.7433, 0.7011], ["Hf", 0.0622, 0.1876, 0.622], ["Zn", 0.7087, 0.3147, 0.8437], ["Zn", 0.5935, 0.7849, 0.8944], ["O", 0.0456, 0.8431, 0.9412], ["Zn", 0.6505, 0.0625, 0.849], ["O", 0.2411, 0.8745, 0.6245], ["Hf", 0.1744, 0.9263, 0.9042], ["O", 0.2509, 0.0213, 0.5419], ["Zn", 0.4998, 0.9065, 0.7423], ["O", 0.8817, 0.4696, 0.5672], ["O", 0.4046, 0.4491, 0.8929], ["Zn", 0.504, 0.0452, 0.5863], ["Hf", 0.0737, 0.5175, 0.922], ["O", 0.5456, 0.2379, 0.96], ["O", 0.459, 0.7311, 0.7742], ["O", 0.3676, 0.8662, 0.4517], ["O", 0.367, 0.2338, 0.8504], ["O", 0.4787, 0.6727, 0.8574], ["Zn", 0.8857, 0.8714, 0.5064], ["O", 0.8841, 0.1898, 0.6218], ["O", 0.9975, 0.782, 0.5516], ["Hf", 0.5447, 0.5694, 0.8042], ["Hf", 0.754, 0.8508, 0.8046], ["O", 0.7448, 0.7968, 0.4797], ["Hf", 0.8824, 0.9001, 0.9098], ["O", 0.1999, 0.5849, 0.8742], ["O", 0.3379, 0.5296, 0.63], ["O", 0.3037, 0.8044, 0.8856], ["Hf", 0.0161, 0.018, 0.823], ["O", 0.9905, 0.1973, 0.8316], ["O", 0.0474, 0.3545, 0.951], ["Zn", 0.406, 0.6244, 0.6792], ["Zn", 0.4675, 0.2772, 0.9022], ["O", 0.6751, 0.9163, 0.7521], ["Hf", 0.7328, 0.235, 0.9394], ["Hf", 0.3833, 0.8242, 0.8245], ["Zn", 0.7235, 0.6826, 0.6646], ["O", 0.4032, 0.9818, 0.7911], ["O", 0.3562, 0.5141, 0.803], ["O", 0.1332, 0.0658, 0.7716], ["Hf", 0.2167, 0.9027, 0.6843], ["O", 0.2807, 0.2503, 0.4817], ["O", 0.0991, 0.2535, 0.5627], ["Zn", 0.3458, 0.3846, 0.7504], ["O", 0.2091, 0.0165, 0.8469], ["Hf", 0.2788, 0.4015, 0.8463], ["Zn", 0.6327, 0.8949, 0.5154], ["Zn", 0.3653, 0.8737, 0.5162], ["Zn", 0.0417, 0.3465, 0.7949], ["Hf", 0.2884, 0.1264, 0.8008], ["O", 0.272, 0.9867, 0.9523], ["O", 0.7063, 0.2382, 0.4787], ["O", 0.0358, 0.8942, 0.6959], ["O", 0.8672, 0.1069, 0.7044], ["Zn", 0.0063, 0.3891, 0.5365], ["O", 0.9164, 0.7307, 0.7936], ["O", 0.0069, 0.633, 0.9632], ["O", 0.5484, 0.1136, 0.6402], ["O", 0.0329, 0.5091, 0.4902], ["O", 0.1875, 0.693, 0.4593], ["O", 0.0079, 0.9431, 0.4759], ["Zn", 0.2605, 0.584, 0.5745], ["O", 0.3209, 0.4073, 0.5562], ["O", 0.1196, 0.3644, 0.8759], ["Hf", 0.4277, 0.3762, 0.6113], ["O", 0.4539, 0.3345, 0.6737], ["O", 0.6223, 0.1994, 0.8858], ["Zn", 0.9445, 0.6204, 0.59], ["O", 0.7719, 0.9601, 0.6517], ["O", 0.3742, 0.3775, 0.9878], ["O", 0.1218, 0.1255, 0.4426], ["O", 0.468, 0.1904, 0.5473], ["O", 0.0267, 0.9931, 0.601], ["O", 0.2448, 0.5528, 0.9556], ["O", 0.9101, 0.1914, 0.9552], ["O", 0.321, 0.2146, 0.614], ["O", 0.9567, 0.5802, 0.8755], ["Zn", 0.0618, 0.1573, 0.7228], ["O", 0.1266, 0.1441, 0.9836], ["Zn", 0.2823, 0.6482, 0.7564], ["Hf", 0.9067, 0.5978, 0.7444], ["O", 0.4837, 0.7338, 0.9448], ["O", 0.8839, 0.3686, 0.45], ["Hf", 0.0601, 0.6741, 0.8303], ["O", 0.8593, 0.8554, 0.9784], ["O", 0.5791, 0.5876, 0.6749], ["O", 0.689, 0.1886, 0.8007], ["O", 0.7746, 0.9456, 0.5508], ["O", 0.8324, 0.3011, 0.8885], ["O", 0.5373, 0.4234, 0.7584], ["Hf", 0.9985, 0.2353, 0.8965], ["Hf", 0.1511, 0.5071, 0.6647], ["O", 0.4581, 0.449, 0.4683], ["O", 0.0985, 0.3397, 0.6542], ["O", 0.9008, 0.96, 0.7756], ["Hf", 0.7367, 0.1577, 0.6594], ["O", 0.745, 0.0247, 0.9464], ["O", 0.2182, 0.7499, 0.8028], ["Zn", 0.7834, 0.5976, 0.8625], ["Zn", 0.5631, 0.174, 0.4976], ["Zn", 0.7405, 0.4113, 0.5911], ["O", 0.8184, 0.7384, 0.7118], ["O", 0.1826, 0.108, 0.6755], ["O", 0.6592, 0.4794, 0.8452]]}, "definitions": "The barrier for holes is the channel's valence edge less the insulator's, and that for electrons is the insulator's conduction edge less the channel's. By our own rule, the glass's valence edge passes over one filled level for every 20 anions, which in oxides usually puts it 0.2 to 0.7 eV under the highest, and with nitrogen can put it further. Its conduction edge passes over up to as many empty levels that are spread over fewer than ten atoms.", "run_times": ["r²SCAN and HSE06 on the channel's crystal in our DFT code (8 atoms): 26 s on 16 vCPUs (Intel Xeon).", "melt, quench and vibrations of the glass with PET-MAD, 6 runs (115 atoms): 2,592 to 3,859 s each on 4 vCPUs (AMD EPYC).", "r²SCAN relaxation of the glass in our DFT code, 6 runs (115 atoms): 152 to 586 s each on 16 vCPUs (AMD EPYC, Intel Xeon).", "levels of the glass in our DFT code, once with HSE06 and twice with dielectric-dependent PBE0, 6 runs (115 atoms): 566 to 1,072 s each on 16 vCPUs (AMD EPYC, Intel Xeon).", "melt and quench of the insulator on the channel with PET-MAD, 10 runs (229 atoms): 698 to 1,132 s each on 16 vCPUs (AMD EPYC, Intel Xeon).", "r²SCAN relaxation of the stack in our DFT code, 10 runs (229 atoms): 133 to 486 s each on 16 vCPUs (AMD EPYC, Intel Xeon)."]}